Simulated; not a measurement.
{"formula": "Ni3V2O8", "space_group": "Cmce", "property": "the elastic constants, and the bulk, shear and Young's moduli", "method": {"name": "small strains, starting from the crystal as relaxed in optB88-vdW", "program": "VASP 6.6.1", "run_in": "optB88-vdW", "as_run": ["VASP strained the relaxed crystal, in optB88-vdW."], "in_general": "The cell is strained slightly along each independent direction, its atoms are relaxed, and the elastic constants are read from the stresses, in the ground state's own method and magnetic order. The moduli are Hill's means for a dense polycrystal at 0 K. They say how a perfect crystal gives at first, and nothing of when it yields or breaks. Our DFT code, VASP or ABINIT gives the forces and stresses, and our own scripts fit the constants to them. Outside our DFT code they also relax the atoms, and they correct VASP's stress for its cutoff."}, "notes": ["VASP strained the relaxed crystal, in optB88-vdW."], "structure": {"cell": {"a": 5.899, "b": 11.435, "c": 8.216}, "sites": [["Ni", "4a", 0, 0, 0], ["Ni", "8e", 0.25, 0.1303, 0.25], ["V", "8f", 0, 0.1249, 0.6181], ["O", "8f", 0, 0, 0.2459], ["O", "8f", 0, 0.2473, 0.2325], ["O", "16g", 0.2381, 0.1185, 0.4968]], "relaxed_in": "optB88-vdW", "starting_structure": "a measured one from the Crystallography Open Database"}, "values": {"bulk_modulus_in_GPa": 136, "shear_modulus_in_GPa": 64, "Young's_modulus_in_GPa": 167}, "notes_on_the_results": {"notes": ["Elastic constants in GPa (atoms relaxed under strains of about 1%, x along a and y in the plane of a and b, averaged over magnetic domains): C₁₁ = 216, C₁₂ = 93.2, C₁₃ = 91.7, C₂₂ = 235, C₂₃ = 93.1, C₃₃ = 220, C₄₄ = 59.3, C₅₅ = 69.6, C₆₆ = 62.4.", "A polycrystal, by Hill's mean: bulk modulus 136 GPa, shear modulus 64.3 GPa, Young's modulus 167 GPa, Poisson's ratio 0.30."]}, "run_times": {"this_calculation": ["The learned potential PET-OMat, finite-difference Hessian to precondition DFT's relaxation, 9 runs (26 atoms): 13 to 19 s each on 4 vCPUs (AMD EPYC), summing to 2.4 min.", "VASP, optB88-vdW relaxation in a fixed cell for the elastic constants, 9 runs (26 atoms, 180 k-points, spin-polarised): from 44 min (3 steps) to 97 min (4 steps) on 32 vCPUs, summing to 10 h.", "Together these used 327 vCPU-hours."]}}